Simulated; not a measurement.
{"formula": "Hf4WIn3", "space_group": "P4/mmm", "property": "relaxed structure and formation energy", "method": {"name": "r²SCAN", "program": "dft", "known_error": "On alloys and other crystals with few anions or none in our tests, it missed measured formation enthalpies by 0.05 eV per atom and volumes by 1.5% on average. Its competing phases and elements may have used any of our builds. Put on one zero, their energies agreed within 0.13 meV per atom in nine of ten, but about one magnetic run in fifty ended in another state."}, "notes": ["A learned potential took the relaxation's first steps, and DFT finished it. No distortion of lower symmetry was looked for, except any that an order of spins or orbitals brings, so the crystal may be unstable against one.", "The values with spin–orbit coupling rest on a further run, with no atom moved. All the others leave it out.", "The hull is built from a list of measured and predicted phases of these elements, in the same method. Most of those were relaxed by a learned potential and then loosely by DFT, which in a few left the potential's cell as it was.", "In our tests the cohesive energies of 22 transition metals missed by 0.4 eV per atom on average, and a compound carries its elements' errors in proportion.", "The states at the Fermi level are averaged over about 0.1 eV.", "A label such as Hf1 counts that element's sites, in the structure's order.", "The formation energy is relative to hcp Hf, bcc W and tetragonal In.", "Our list of phases has no other structure of this formula, so none was compared."], "structure": {"cell": {"a": 3.337, "c": 15.029}, "sites": [["Hf", "2g", 0, 0, 0.1024], ["Hf", "2g", 0, 0, 0.3645], ["W", "1c", 0.5, 0.5, 0], ["In", "1d", 0.5, 0.5, 0.5], ["In", "2h", 0.5, 0.5, 0.235]], "relaxed_in": "r²SCAN", "before_relaxation": {"source": "a calculated one from the Alexandria database", "space_group": "P4/mmm", "cell": {"a": 3.335, "c": 15.266}, "sites": [["Hf", "2g", 0, 0, 0.1015], ["Hf", "2g", 0, 0, 0.3649], ["W", "1c", 0.5, 0.5, 0], ["In", "1d", 0.5, 0.5, 0.5], ["In", "2h", 0.5, 0.5, 0.2356]]}}, "values": {"formation_energy_eV_per_atom": -0.155, "energy_above_hull_meV_per_atom": 79, "cohesive_energy_eV_per_atom": 5.23, "band_gap_eV": 0.0, "states_at_fermi_level_per_eV_per_atom": 0.72, "unenhanced_sommerfeld_coefficient_mJ_per_K2_per_mol_of_atoms": 1.7, "density_g_per_cm3": 12.33, "volume_Å3_per_atom": 20.91, "magnetic_order": "none", "formation_energy_with_spin_orbit_eV_per_atom": -0.154, "band_gap_with_spin_orbit_eV": 0.0, "states_at_fermi_level_with_spin_orbit_per_eV_per_atom": 0.74, "dimensions_of_bonding": 3, "is_polar": false, "nearest_neighbours_Å": {"Hf–W": 2.82, "Hf–In": 3.06}, "neighbours": {"Hf1": "4 W at 2.82 Å, 5 Hf (1 at 3.08 and 4 at 3.34 Å) and 4 In at 3.09 Å", "Hf2": "8 In (4 at 3.06 and 4 at 3.12 Å) and 4 Hf at 3.34 Å [cuboctahedron]", "W": "8 Hf at 2.82 Å and 4 W at 3.34 Å", "In1": "8 Hf at 3.12 Å and 4 In at 3.34 Å [cuboctahedron]", "In2": "8 Hf (4 at 3.06 and 4 at 3.09 Å) and 4 In at 3.34 Å"}, "shortest_distances_of_other_pairs_Å": {"W–In": 3.53}, "lowest_mixture_of_other_formulas": [{"formula": "HfIn", "space_group": "P4/mmm", "share_of_atoms": 0.562, "formation_energy_eV_per_atom": -0.257, "structure_is_by_analogy": true}, {"formula": "Hf5In3", "space_group": "P4/mmm", "share_of_atoms": 0.25, "formation_energy_eV_per_atom": -0.231, "structure_is_from": "Alexandria"}, {"formula": "HfW2", "space_group": "Fd-3m", "share_of_atoms": 0.188, "formation_energy_eV_per_atom": -0.166, "structure_is_from": "the Materials Project"}], "energy_above_that_mixture_meV_per_atom": 79}, "notes_on_the_results": {"notes": ["No lower state came from starting with parallel or opposed spins."]}, "run_times": {"relaxation_and_ground_state": ["The learned potential PET-MAD, first guess at the structure, which DFT may not use (8 atoms): 15 s on 4 vCPUs (AMD EPYC).", "r²SCAN single point, 10 runs: from 12 s (8 atoms, 256 k-points, light settings) to 63 s (16 atoms, 128 k-points, spin-polarised, light settings) on 4 vCPUs (Intel Xeon), summing to 5.8 min.", "r²SCAN single point (16 atoms, 128 k-points, spin-polarised, light settings): 16 s on 16 vCPUs (AMD EPYC).", "r²SCAN relaxation (8 atoms, 256 k-points, 5 steps): 26 s on 4 vCPUs (Intel Xeon).", "r²SCAN single point with band energies (8 atoms, 288 k-points, bands at 141 k-points): 30 s on 4 vCPUs (Intel Xeon).", "r²SCAN single point with density of states (8 atoms, 144 k-points, 1,152-point k-mesh for the density of states): 31 s on 4 vCPUs (Intel Xeon).", "r²SCAN+SOC single point with density of states (8 atoms, 144 k-points, 1,152-point k-mesh for the density of states): 26 s on 16 vCPUs (Intel Xeon).", "Together these used 41 vCPU-minutes."]}}